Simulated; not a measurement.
{"formula": "ThAl4C4", "space_group": "I4/m", "property": "spin–orbit splittings at the band edges", "method": {"name": "r²SCAN with spin–orbit coupling", "program": "dft", "known_error": "In our tests on 11 semiconductors with no atom heavier than tellurium, r²SCAN's split-off energies were typically 5% under the measured ones (in Carrier and Wei, arXiv:cond-mat/0403409), while its gaps are usually too narrow, and its spin splittings have had only one test against measurement (Sakano et al., arXiv:1205.3005)."}, "notes": ["The bands, and so the gap, were made self-consistent with spin–orbit coupling, with no atom moved.", "The crystal has an inversion, which with time reversal keeps every level twofold, so no band's spins are split.", "Coordinates of k are in the reciprocal axes of the conventional cell."], "caution": "Some of these results are doubtful; see the notes after them.", "values": {"r²SCAN_gap_without_the_coupling_eV": 0.18, "r²SCAN_gap_with_the_coupling_eV": 0.13, "valence_top_at": "Γ", "conduction_bottom_at": "near k = (0.04, 0.65, 0)", "valence_split_off_energy_eV": 0.17, "valence_spin_splitting_meV": 0, "valence_spin_splitting_coefficient_α_eV_Å": 0, "conduction_spin_splitting_meV": 0, "conduction_spin_splitting_coefficient_α_eV_Å": 0}, "structure": {"cell": {"a": 8.223, "c": 3.333}, "sites": [["Th", "2a", 0, 0, 0], ["Al", "8h", 0.1798, 0.3584, 0], ["C", "8h", 0.2475, 0.5892, 0]], "relaxed_in": "r²SCAN", "starting_structure": "a calculated one from the Materials Project"}, "ground_state": {"method": "r²SCAN", "program": "dft", "energy_above_hull_meV_per_atom": 0, "magnetic_order": "none"}, "notes_on_the_results": {"notes": ["In so narrow a gap the coupling may have inverted the bands, which this calculation doesn't check.", "Without the coupling, the valence edge at Γ has three levels within 287 meV. With it, the second pair of levels there lies 73 meV lower than the first, and the third 371 meV lower. That fits one threefold level which the crystal field has split, with a split-off energy of 171 meV, though the levels' orbitals weren't examined.", "Without the coupling, the conduction edge isn't a threefold level that lies clear of the other bands, so it gets no split-off energy.", "The remaining notes are on the crystal's structure and ground state.", "In r²SCAN, a gap as narrow as this crystal's is often half the real one, or less."]}, "run_times": {"this_property": ["r²SCAN+SOC single point with band energies (9 atoms, 160 k-points, with a search for the band edges over many further k-points): 8 s on 16 vCPUs (AMD EPYC)."]}}